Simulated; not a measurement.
{"formula": "La2SnSe5", "space_group": "Pbam", "property": "relaxed structure and formation energy", "method": {"name": "r²SCAN+rVV10", "program": "dft", "known_error": "On compounds with a large volume per atom in our tests, it missed measured formation enthalpies by 0.06 eV per atom and volumes by 1.7% on average. Its competing phases and elements may have used any of our builds. Put on one zero, their energies agreed within 0.13 meV per atom in nine of ten, but about one magnetic run in fifty ended in another state."}, "notes": ["A learned potential took the relaxation's first steps, and DFT finished it. No distortion of lower symmetry was looked for, except any that an order of spins or orbitals brings, so the crystal may be unstable against one.", "The values with spin–orbit coupling rest on a further run, with no atom moved. All the others leave it out.", "The hull is built from a list of measured and predicted phases of these elements, in the same method. Most of those were relaxed by a learned potential and then loosely by DFT, which in a few left the potential's cell as it was.", "The states at the Fermi level are averaged over about 0.1 eV.", "A label such as Se1 counts that element's sites, in the structure's order.", "The formation energy is relative to double hcp La, grey Sn and trigonal Se.", "Our list of phases has no other structure of this formula, so none was compared."], "structure": {"cell": {"a": 8.239, "b": 11.799, "c": 4.2}, "sites": [["La", "4g", 0.0766, 0.3302, 0], ["Sn", "2b", 0, 0, 0.5], ["Se", "2d", 0, 0.5, 0.5], ["Se", "4g", 0.1931, 0.0683, 0], ["Se", "4h", 0.1443, 0.7945, 0.5]], "relaxed_in": "r²SCAN+rVV10", "before_relaxation": {"source": "a calculated one, made by putting other elements into a structure from the Materials Project or the Crystallography Open Database and relaxing it with the learned potential PET-OMat", "space_group": "Pbam", "cell": {"a": 8.188, "b": 11.91, "c": 4.273}, "sites": [["La", "4g", 0.074, 0.3303, 0], ["Sn", "2b", 0, 0, 0.5], ["Se", "2d", 0, 0.5, 0.5], ["Se", "4g", 0.1965, 0.0681, 0], ["Se", "4h", 0.1469, 0.7927, 0.5]]}}, "values": {"formation_energy_eV_per_atom": -1.667, "energy_above_hull_meV_per_atom": 0, "cohesive_energy_eV_per_atom": 4.85, "band_gap_eV": 0.0, "states_at_fermi_level_per_eV_per_atom": 0.05, "unenhanced_sommerfeld_coefficient_mJ_per_K2_per_mol_of_atoms": 0.11, "density_g_per_cm3": 6.44, "volume_Å3_per_atom": 25.52, "magnetic_order": "none", "formation_energy_with_spin_orbit_eV_per_atom": -1.665, "band_gap_with_spin_orbit_eV": 0.0, "states_at_fermi_level_with_spin_orbit_per_eV_per_atom": 0.04, "dimensions_of_bonding": 3, "is_polar": false, "nearest_neighbours_Å": {"Sn–Se": 2.7, "La–Se": 2.97}, "neighbours": {"La": "9 Se at 2.97 to 3.39 Å", "Sn": "6 Se (2 at 2.70 and 4 at 2.76 Å) [SnSe₆ octahedron, angles 81 to 99°]", "Se1": "4 La at 2.97 Å", "Se2": "2 Sn at 2.76 Å (99° apart) and 3 La (1 at 3.24, 1 at 3.38 and 1 at 3.39 Å)", "Se3": "1 Sn at 2.70 Å and 4 La at 3.14 Å"}, "lowest_mixture_of_other_formulas": [{"formula": "La10Se19", "space_group": "P4_2/n", "share_of_atoms": 0.725, "formation_energy_eV_per_atom": -2.102, "structure_is_from": "the Materials Project"}, {"formula": "SnSe", "space_group": "Pnma", "share_of_atoms": 0.2, "formation_energy_eV_per_atom": -0.478, "structure_is_from": "the Materials Project"}, {"formula": "SnSe2", "space_group": "P-3m1", "share_of_atoms": 0.075, "formation_energy_eV_per_atom": -0.443, "structure_is_from": "the Materials Project"}], "energy_above_that_mixture_meV_per_atom": -14}, "measured": ["Measured on La2SnSe5 (tetragonal): density 6.23 g/cm³.", "Measured on La2SnSe5 (phase not stated): optical gap 1.65 eV."], "notes_on_the_results": {"notes": ["Through its 9 Se, La shares faces with 5 La, edges with 4 Sn, and corners with 8 La and 2 Sn. Through its 6 Se, Sn shares edges with 8 La and 2 Sn, and corners with 4 La.", "The relaxed crystal is itself among the listed phases, one built by analogy with a form of La₂SnS₅.", "No lower state came from starting with parallel spins.", "It has no gap, as the valence and conduction bands overlap, by at least 0.22 eV.", "With spin–orbit coupling it has no gap, as the valence and conduction bands overlap by at least 0.17 eV. Without it there is none, as they overlap by at least 0.22 eV. The two overlaps come from different k-points, so a change in them needn't all be the coupling's."]}, "run_times": {"relaxation_and_ground_state": ["The learned potential PET-MAD, first guess at the structure, which DFT may not use (16 atoms): 10 s on 4 vCPUs (AMD EPYC).", "r²SCAN+rVV10 single point, 5 runs (16 atoms): from 14 s (30 k-points, spin-polarised) to 1.8 min (216 k-points) on 4 vCPUs, summing to 3.2 min.", "r²SCAN+rVV10 relaxation (16 atoms, 120 k-points, 6 steps): 1.9 min on 4 vCPUs (Intel Xeon Platinum 8375C).", "r²SCAN+rVV10 single point with band energies, 3 runs (16 atoms, 120 k-points): from 17 s (bands at 11 k-points) to 95 s (bands at 126 k-points) on 4 vCPUs, summing to 2.9 min.", "r²SCAN+rVV10 single point with band energies (16 atoms, 120 k-points, bands at 347 k-points): 32 s on 16 vCPUs (AMD EPYC).", "r²SCAN+rVV10 single point with density of states (16 atoms, 48 k-points, 384-point k-mesh for the density of states): 32 s on 4 vCPUs (Intel Xeon 6975P-C).", "r²SCAN+rVV10+SOC single point with density of states (16 atoms, 48 k-points, 384-point k-mesh for the density of states): 4 s on one H100 GPU.", "r²SCAN+rVV10+SOC single point with band energies (16 atoms, 48 k-points, bands at 15 k-points): 1.8 min on 4 vCPUs (Intel Xeon 6975P-C).", "Together these used 50 vCPU-minutes and 4 s of an H100."]}}